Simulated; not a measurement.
{"formula": "BiZrSbO6", "space_group": "P-31c", "property": "effective masses", "method": {"name": "r²SCAN without spin–orbit coupling or phonons, as the bare bands' conductivity masses, averaged over each edge's carriers at 300 K", "program": "The DFT code and BoltzTraP2 26.3.1", "known_error": "Without spin–orbit coupling, masses in compounds of Tl, Pb, Bi, Po or At can be far off, and in our tests on two lead chalcogenides were about four times the measured ones or more."}, "notes": ["A carrier's mass is the harmonic mean over directions.", "The distance to the next band is the least at one k-point, among the states within 0.1 eV of the edge.", "Spin–orbit coupling on its heavy atoms can change the masses markedly.", "The remaining notes are on the crystal's structure and ground state.", "With spin–orbit coupling a gap in r²SCAN is usually too narrow, so it needn't be nearer the real one than the gap without."], "structure": {"cell": {"a": 5.432, "c": 9.808}, "sites": [["Bi", "2b", 0, 0, 0], ["Zr", "2c", "1/3", "2/3", 0.25], ["Sb", "2d", "2/3", "1/3", 0.25], ["O", "12i", 0.0157, 0.3717, 0.6389]], "relaxed_in": "r²SCAN", "starting_structure": "a calculated one from the Alexandria database"}, "values": {"electron_mass_mₑ": 0.52, "electron_masses_by_direction_mₑ": {"in the ab plane": 0.44, "along c": 0.81}, "electron_density_of_states_mass_mₑ": 0.53, "effective_density_of_conduction_states_at_300_K_per_cm3": 9.6e+18, "conduction_bottom_at": "Γ", "distance_to_the_next_conduction_band_eV": 0.72, "hole_mass_mₑ": 0.63, "hole_masses_by_direction_mₑ": {"in the ab plane": 0.67, "along c": 0.55}, "hole_density_of_states_mass_mₑ": 0.61, "effective_density_of_valence_states_at_300_K_per_cm3": 1.2e+19, "valence_top_at": "Γ", "distance_to_the_next_valence_band_eV": 1.06}, "ground_state": {"method": "r²SCAN", "program": "dft", "energy_above_hull_meV_per_atom": 89, "magnetic_order": "none"}, "notes_on_the_results": {"notes": ["The remaining notes are on the crystal's structure and ground state.", "Without spin–orbit coupling, a wide gap in r²SCAN of an oxide of Bi is typically within about 10% of the measured edge of absorption."]}, "run_times": {"this_property": ["r²SCAN single point with band energies (18 atoms, 48 k-points, bands at 40 k-points): 14 s on 4 vCPUs (AMD EPYC).", "r²SCAN single point with band energies, 4 runs (18 atoms, 48 k-points): from 8 s (bands at 53 k-points) to 17 s (bands at 320 k-points) on 16 vCPUs (AMD EPYC), summing to 50 s.", "BoltzTraP2, band interpolation and Boltzmann transport (18 atoms, 3 bands, 121 irreducible k-points): 3 s on 4 vCPUs (Intel Xeon).", "Together these used 14 vCPU-minutes."]}}